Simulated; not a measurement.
{"formula": "Sc2ZnB2", "space_group": "Cmmm", "property": "electric field gradients and quadrupole couplings", "method": {"name": "r²SCAN", "program": "dft", "known_error": "In our tests on 74 crystals, 83 quadrupole couplings of various elements lay typically 10% from the measured ones, and within 25% four times in five, though small ones can be far off."}, "notes": ["The gradients are for atoms at rest. Vzz is the tensor's principal value of largest size. A coupling is the size of eQVzz/h, for the isotope's tabulated quadrupole moment Q (Stone, IAEA, INDC(NDS)-0833, 2021)."], "caution": "Some of these results are doubtful; see the notes after them.", "values": {"sites": {"Sc": {"Vzz_1e21_V_per_m2": -0.92, "asymmetry": 0.31, "isotope": "45Sc", "quadrupole_coupling_size_MHz": 4.88, "highest_NQR_line_MHz": 1.03}, "Zn": {"Vzz_1e21_V_per_m2": -1.39, "asymmetry": 0.13, "isotope": "67Zn", "quadrupole_coupling_size_MHz": 4.11, "highest_NQR_line_MHz": 1.23}, "B": {"Vzz_1e21_V_per_m2": 0.81, "asymmetry": 0.86, "Vzz_axis": "along b", "isotope": "11B", "quadrupole_coupling_size_MHz": 0.795, "highest_NQR_line_MHz": 0.443}}}, "structure": {"cell": {"a": 3.147, "b": 12.035, "c": 3.542}, "sites": [["Sc", "4i", 0, 0.1377, 0], ["Zn", "2c", 0.5, 0, 0.5], ["B", "4j", 0, 0.2812, 0.5]], "relaxed_in": "r²SCAN", "starting_structure": "a calculated one from the Open Quantum Materials Database"}, "ground_state": {"method": "r²SCAN", "program": "dft", "energy_above_hull_meV_per_atom": 90, "magnetic_order": "none"}, "notes_on_the_results": {"notes": ["By Löwdin's projections, B's p orbital along the axis of Vzz holds 0.94 electrons, and the two across it 0.95 each on average. These counts move charge from anions to cations, so they compare only between sites with like neighbours, and to about 0.03 electron. In our tests an imbalance of under 0.2 electron followed the gradient poorly.", "At Sc and Zn, a coarser mesh of k-points may change the gradient by up to a quarter, or by 0.04 × 10²¹ V/m² where it is small.", "Where the asymmetry is near 1, Vzz's sign and axis say little."]}, "run_times": {"this_property": ["r²SCAN single point with electric field gradients (5 atoms, 5,832 k-points): 12 s on 16 vCPUs (Intel Xeon).", "r²SCAN single point with electric field gradients (5 atoms, 2,646 k-points): 27 s on 4 vCPUs (Intel Xeon).", "r²SCAN single point (5 atoms, 1,280 k-points): 16 s on 4 vCPUs (Intel Xeon).", "Together these used 6.1 vCPU-minutes."]}}